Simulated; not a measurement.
{"formula": "K2BiWO4(PO4)", "space_group": "Ibca", "property": "spin–orbit splittings at the band edges", "method": {"name": "r²SCAN with spin–orbit coupling", "program": "dft", "known_error": "In our tests on 11 semiconductors with no atom heavier than tellurium, r²SCAN's split-off energies were typically 5% under the measured ones (in Carrier and Wei, arXiv:cond-mat/0403409), while its gaps are usually too narrow, and its spin splittings have had only one test against measurement (Sakano et al., arXiv:1205.3005)."}, "notes": ["The bands, and so the gap, were made self-consistent with spin–orbit coupling, with no atom moved.", "The crystal has an inversion, which with time reversal keeps every level twofold, so no band's spins are split.", "Coordinates of k are in the reciprocal axes of the conventional cell.", "The remaining notes are on the crystal's structure and ground state.", "With spin–orbit coupling a gap in r²SCAN is usually too narrow, so it needn't be nearer the real one than the gap without."], "caution": "The crystal's structure or ground state is in some doubt; see the notes after the results.", "values": {"r²SCAN_gap_without_the_coupling_eV": 4.5, "r²SCAN_gap_with_the_coupling_eV": 3.95, "valence_top_at": "near k = (0.44, 0, 0.06)", "conduction_bottom_at": "Γ", "valence_spin_splitting_meV": 0, "valence_spin_splitting_coefficient_α_eV_Å": 0, "conduction_spin_splitting_meV": 0, "conduction_spin_splitting_coefficient_α_eV_Å": 0}, "structure": {"cell": {"a": 7.059, "b": 12.482, "c": 19.764}, "sites": [["K", "16f", 0.0318, 0.0788, 0.1557], ["Bi", "8d", 0.25, 0.3297, 0], ["W", "8e", 0, 0.25, 0.3316], ["P", "8d", 0.25, 0.0726, 0], ["O", "16f", 0.0599, 0.1379, 0.7813], ["O", "16f", 0.0811, 0.15, 0.0111], ["O", "16f", 0.2037, 0.2178, 0.3825], ["O", "16f", 0.2232, 0.0004, 0.5618]], "relaxed_in": "r²SCAN", "starting_structure": "a measured one from the Crystallography Open Database"}, "ground_state": {"method": "r²SCAN", "program": "dft", "energy_above_hull_meV_per_atom": 1, "magnetic_order": "none"}, "notes_on_the_results": {"notes": ["Without the coupling, the conduction edge at the zone-boundary point k = (0, 0, 1) has three levels within 464 meV. With it, the second pair of levels there lies 258 meV higher than the first, and the third 724 meV higher. The closest fit to one threefold level has a split-off energy of 486 meV, with the reverse of the coupling's sign in p orbitals. That doesn't count as a value, since levels so far apart may be unrelated, and fit by chance.", "Without the coupling, the valence edge isn't a threefold level that lies clear of the other bands, so it gets no split-off energy.", "The remaining notes are on the crystal's structure and ground state.", "The ground state's band edges weren't searched for again with spin–orbit coupling, so its gap with that may be too wide.", "Without spin–orbit coupling, a wide gap in r²SCAN of an oxide of Bi is typically within about 10% of the measured edge of absorption."]}, "run_times": {"this_property": ["r²SCAN+SOC single point with band energies (52 atoms, 16 k-points, with a search for the band edges over many further k-points): 72 s on 16 vCPUs (AMD EPYC)."]}}